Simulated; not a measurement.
{"fragment": "Al(C2H5)", "formula": "AlC2H5", "face": "CoAl(110)", "about": "Part of a network of reactions for the thermal atomic layer deposition of CoAl on itself. The slab was cut from the crystal at rev-vdW-DF2's lattice (a = 2.839 Å), and is 6.2 Å thick, with its lowest 50% of atoms held and Al and Co outermost. It's the face that NiAl and RhAl have lowest in rev-vdW-DF2, and its surface energy is 5% above that of CoAl's own lowest, (210), at the middle of the film's range of chemical potentials. In rev-vdW-DF2's tests of this slab with Cl, CO and an adatom, a finer k-mesh than the energies' moved an energy of adsorption by up to 0.02 eV (0.8%), a wider cell (where the site was the same) by 0.006 eV (0.3%), and more held layers by 0.04 eV (1.9%), where the percentages are of those energies' mean size. The clean slab has no moment in rev-vdW-DF2, but r²SCAN+rVV10 has a magnetic state that is 41 meV an atom lower, which isn't used.", "method": "Plane-wave PAW DFT. rev-vdW-DF2 made the structures and vibrations, from starts that learned potentials proposed, and r²SCAN+rVV10, optB88-vdW and RPBE are single points on those structures. optB88-vdW is close kin to rev-vdW-DF2, so their agreement shows little, and RPBE has no dispersion, so it binds large fragments too weakly. A star marks what is adsorbed. Each fragment is alone in its cell on a clean face, where a film that grows is crowded and rough. Energies are electronic, with no zero-point energy unless they say so. The slab is Al32Co32, with its lowest 32 atoms held, in a cell of 0.91 nm² by 25 Å, with a dipole correction. Its k-mesh is 2×2 shifted for structures and 3×3 shifted for energies, which are extrapolated from a Gaussian smearing of 0.2 eV. Each energy had a search for lower electronic states. rev-vdW-DF2's also tested for a magnet, and the other methods have spin only where it found one. Free molecules and solids were relaxed in rev-vdW-DF2 too, in cells and meshes of their own, and each method has one cutoff for them and the slab. Atoms count as bonded within 1.22 times the sum of their covalent radii plus 0.1 Å, and hollows of different stacking aren't told apart. Wavenumbers are with the slab held still, so by the reduced mass the stretch of a bond to one of its atoms is too low, by up to about half where that atom is much the lighter.", "search": "The learned potential PET-MAD relaxed 112 starts, which were made by docking it at random sites. It then tried 64 changes to the lowest. Another learned potential relaxed 144 more starts. DFT relaxed 5 of the proposed structures.", "known_errors": ["Against 9 binding energies of H, O and small molecules on Ru, Rh and Ir, derived from measurements, the mean absolute error was 0.33 eV (29% of the mean size) in rev-vdW-DF2, 0.49 (43%) in r²SCAN+rVV10, 0.33 (29%) in optB88-vdW and 0.29 (25%) in RPBE. In rev-vdW-DF2, all of them were too strong. RPBE's error is mostly that of NH₃ and two alkanes, which it binds too weakly or not at all. In rev-vdW-DF2, 7 differences between them of over 0.2 eV (0.61 on average) were 25% off, and 100% had the right sign. So rev-vdW-DF2 missed our pass mark (0.2 eV and 25%, with differences under 50% off and 85% right in sign). Trends between faces are barely tested. No measured case had a halogen, a precursor or a large ligand, or was on Mo or a compound.", "In all 26 whole reactions that were checked against tabulated enthalpies (of metal halides, carbonyls and RuO₄), all four methods put the way from the gaseous precursor to the film too far uphill, by a mean 1.6 to 1.9 eV a molecule (47% to 57% of the mean size). Their spread doesn't show this error, and how it's shared among the steps is unknown.", "A random 75 early fragments were searched again, about three times as hard and from another seed. In rev-vdW-DF2 that found a state over 0.1 eV lower (3% of a mean formation energy) in 6 of them, by at most 0.8 eV. The larger ones among them had had about 50 to 65 starts on PET-MAD, where later ones have 112."], "first_starts_that_became_something_else_on_PET-MAD": {"Al* + C2H5*": 1}, "formation_energy_eV": {"reaction": "Al(solid) + 2 CH4(g) → Al(C2H5)* + 1.5 H2(g)", "rev-vdW-DF2": -0.19, "r²SCAN+rVV10": -0.17, "optB88-vdW": -0.28, "RPBE": 0.31, "range": "0.59 eV, 248% of their mean size (0.11 eV without RPBE)", "signs": "differ, but only by RPBE's"}, "in_rev-vdW-DF2": {"bonded": "Al to 2 Al and 2 Co", "bonds_to_the_slab_Å": {"Al1–Co(s)": [2.37, 2.38], "Al1–Al(s)": [2.77, 2.78]}, "own_bonds_Å": {"Al1–C2": 1.97, "C2–H3": 1.1, "C2–H4": 1.1, "C2–C5": 1.54, "C5–H6": 1.1, "C5–H7": 1.1, "C5–H8": 1.1}, "bader_charge_e": 0.89, "bader_charges_e": {"Al1": 1.58, "C2": -0.68, "H3": -0.0, "H4": -0.0, "C5": 0.04, "H6": -0.01, "H7": -0.01, "H8": -0.01}, "work_function_eV": {"clean": 5.0, "with_it": 4.67}, "d_band_centre_of_the_bonded_atoms_when_clean_eV": -0.72, "largest_move_of_a_slab_atom_Å": 0.11, "wavenumbers_cm-1": "23 44 72 112 159 202 226 283 580 609 896 928 975 1160 1209 1368 1390 1445 1454 2917 2928 2954 2982 2992", "structure_Å": "Al1 0.00 0.00 1.77; C2 0.14 0.09 3.73; H3 -0.79 0.57 4.10; H4 0.13 -0.94 4.12; C5 1.38 0.85 4.21; H6 1.42 0.91 5.31; H7 1.40 1.89 3.83; H8 2.31 0.37 3.88; Al(s) -1.70 1.20 -0.08; Al(s) 1.68 -1.19 -0.08; Co(s) 0.80 1.14 -0.16; Co(s) -0.81 -1.14 -0.15"}, "run_times": ["a search for a fragment's poses with the learned potential PET-MAD (72 atoms): 450 s on 16 vCPUs (AMD EPYC).", "relaxations with a learned potential, and not DFT (72 atoms): 12 s on one shared H100.", "rev-vdW-DF2 relaxation of a slab, 6 runs (64 to 72 atoms): 17 to 173 s each on 16 vCPUs (AMD EPYC, Intel Xeon).", "rev-vdW-DF2 single point on a slab, with a search for lower electronic states, 3 runs (64 to 72 atoms): 11 to 375 s each on 16 vCPUs (AMD EPYC).", "r²SCAN+rVV10 single point on a slab, with a search for lower electronic states, 2 runs (64 to 72 atoms): 66 to 136 s each on 16 vCPUs (AMD EPYC).", "optB88-vdW single point on a slab, with a search for lower electronic states, 2 runs (64 to 72 atoms): 23 to 40 s each on 16 vCPUs (AMD EPYC).", "RPBE single point on a slab, with a search for lower electronic states, 2 runs (64 to 72 atoms): 18 to 39 s each on 16 vCPUs (AMD EPYC).", "rev-vdW-DF2 force constants of an adsorbate by finite differences in the DFT code, 2 runs (72 atoms): 302 to 342 s each on 16 vCPUs (AMD EPYC)."]}